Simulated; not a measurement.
{"formula": "LiSmP4O12", "space_group": "C2/c", "property": "lattice thermal conductivity", "of": {"temperature_K": 600}, "method": {"name": "the phonons' Boltzmann equation with three-phonon, four-phonon and isotope scattering, and wave-like tunnelling between branches, on forces from r²SCAN", "program": "Our DFT code, phono3py 4.13 and FourPhonon 1.3, with our own scripts for the force constants", "known_error": "In our test of r²SCAN near 300 K on 44 crystals that are bonded in three dimensions, it lay typically 13% above single crystals' measured values and 50% above polycrystals', and one in ten was off by a factor of 2."}, "notes": ["The conductivity is a mean over directions, for the perfect lattice as it is at 0 K, whether or not that survives to this temperature.", "The force constants were fitted to the forces in 70 randomly displaced supercells, with Born charges found by perturbation theory in our DFT code with r²SCAN.", "The strongest bonds set the cubic forces' share, which says little of a loosely held atom.", "The carriers' medians are weighted by the heat that each mode carries, and that of the free path needn't be the product of the other two. These medians follow whichever modes still carry the heat, so more scattering can raise them.", "Branches are counted from the lowest at each wavevector.", "The phonons' mesh has 150 wavevectors, and a listed mode's share of the heat is that of all its equivalent wavevectors together. The modes nearest Γ also stand for the longer waves that the mesh misses, so their shares, and those of the lowest frequencies, depend on the mesh. The four-phonon rates are sampled at random, so the lifetime and share of a mode that is scattered mostly that way can be far off.", "Tunnelling between branches is in the conductivity, and is left out of the shares of the heat and of the medians.", "The 4f levels of Sm, which scatter phonons and hold heat in a real crystal, are left out.", "An element's sites are numbered in the order in which the structure lists them.", "Wavevectors q are in the reciprocal axes of the conventional cell.", "Our tests of these vibrations against measurement had no crystal with a partly filled 4f shell in the core.", "The remaining notes are on the crystal's structure and ground state.", "Sm is calculated as trivalent, with its 4f electrons held in the core, so their moment and levels are left out. Its PAW file is pslibrary's, regenerated with an added f projector that was set by agreement with VASP.", "Sm's empty 4f level may really lie below the conduction band, and narrow the gap.", "The gap in r²SCAN is usually too narrow, unless a real 4f level lies inside it."], "structure": {"cell": {"a": 16.391, "b": 7.043, "c": 9.709, "beta": 126.25}, "sites": [["Li", "4e", 0, 0.2042, 0.25], ["Sm", "4e", 0, 0.7017, 0.25], ["P", "8f", 0.1379, 0.0554, 0.1624], ["P", "8f", 0.1476, 0.3455, 0.5967], ["O", "8f", 0.065, 0.0047, 0.2022], ["O", "8f", 0.0724, 0.408, 0.4164], ["O", "8f", 0.1138, 0.2193, 0.0475], ["O", "8f", 0.1294, 0.3858, 0.7266], ["O", "8f", 0.1585, 0.1208, 0.5844], ["O", "8f", 0.2442, 0.083, 0.3443]], "relaxed_in": "r²SCAN", "starting_structure": "a measured one from the Crystallography Open Database"}, "values": {"conductivity_W_per_m_K": 1.9, "conductivity_by_axis_W_per_m_K": {"a": 1.9, "b": 1.9, "c": 1.7}, "principal_conductivities_W_per_m_K": [1.7, 1.9, 2.0], "isotopically_pure_conductivity_W_per_m_K": 1.9, "conductivity_in_100_nm_grains_W_per_m_K": 1.6, "conductivity_by_axis_within_one_100_nm_grain_W_per_m_K": {"a": 1.6, "b": 1.7, "c": 1.4}, "frequency_below_which_heat_is_carried_in_100_nm_grains_cm-1": {"50%": 61, "90%": 550}, "percent_of_heat_by_the_lowest_three_branches_in_100_nm_grains": 65, "lattice_thermal_diffusivity_mm2_per_s": 0.67, "isochoric_heat_capacity_MJ_per_m3_K": 2.79, "heat_carriers": {"median_free_path_nm": 14, "median_speed_km_per_s": 2.9, "median_lifetime_ps": 4.2, "percent_of_heat_capacity_that_carries_half_the_heat": 0.51}, "frequency_below_which_heat_is_carried_cm-1": {"50%": 54, "90%": 480}, "percent_of_heat_by_frequency_cm-1": {"0 to 100": 78, "100 to 200": 8, "200 to 300": 1, "300 to 400": 2, "400 to 500": 2, "500 to 600": 2, "600 to 700": 0, "700 to 800": 1, "800 to 900": 0, "900 to 1000": 2, "over 1000": 4}, "percent_of_heat_by_branch": {"1": 24, "2": 26, "3": 21, "4": 4, "5": 2, "6": 1, "7 to 108": 22}, "modes_that_carry_the_most_heat": [{"branch": 1, "at": "q = (0, 0, 1/5)", "equivalent_wavevectors": 2, "frequency_cm-1": 25, "speed_km_per_s": 2.9, "lifetime_ps": 33, "percent_of_heat": 4.5}, {"branch": 2, "at": "q = (1/3, 0, −1/5)", "equivalent_wavevectors": 2, "frequency_cm-1": 23, "speed_km_per_s": 3.0, "lifetime_ps": 33, "percent_of_heat": 4.3}, {"branch": 3, "at": "q = (1/3, 0, 0)", "equivalent_wavevectors": 2, "frequency_cm-1": 51, "speed_km_per_s": 5.6, "lifetime_ps": 7.9, "percent_of_heat": 3.9}, {"branch": 3, "at": "q = (1/3, 0, −1/5)", "equivalent_wavevectors": 2, "frequency_cm-1": 42, "speed_km_per_s": 5.2, "lifetime_ps": 8.8, "percent_of_heat": 3.5}, {"branch": 3, "at": "q = (0, 1/5, 0)", "equivalent_wavevectors": 2, "frequency_cm-1": 57, "speed_km_per_s": 5.6, "lifetime_ps": 4.3, "percent_of_heat": 2.8}, {"branch": 2, "at": "q = (1/3, 1/5, −1/5)", "equivalent_wavevectors": 4, "frequency_cm-1": 44, "speed_km_per_s": 3.9, "lifetime_ps": 5.7, "percent_of_heat": 2.8}, {"branch": 2, "at": "q = (1/3, 1/5, 0)", "equivalent_wavevectors": 4, "frequency_cm-1": 48, "speed_km_per_s": 3.4, "lifetime_ps": 6.6, "percent_of_heat": 2.3}, {"branch": 3, "at": "q = (1/3, 1/5, −1/5)", "equivalent_wavevectors": 4, "frequency_cm-1": 63, "speed_km_per_s": 5.0, "lifetime_ps": 3.0, "percent_of_heat": 2.3}], "heat_capacity_weighted_anharmonic_linewidth_percent_of_frequency": 3.9, "that_linewidth_without_four_phonon_scattering_percent": 2.5, "cubic_forces_at_classical_thermal_displacements_percent_of_harmonic": 18, "four_phonon_percent_of_heat_carrying_phonons_scattering": 23, "tunnelling_percent_of_conductivity": 30}, "ground_state": {"method": "r²SCAN", "program": "our DFT code", "energy_above_hull_meV_per_atom": 0, "magnetic_order_without_4f_moments": "none"}, "notes_on_the_results": {"notes": ["The direction of the lowest principal value lies 6° from c.", "The conductivity would be 26% higher without four-phonon scattering, and unchanged in the relaxation-time approximation.", "Our own correction for the longest sound waves, which phono3py's mesh samples poorly, gives 13% of the conductivity.", "The grains' walls are taken to scatter every phonon. The conductivity in grains includes 0.56 W/(m K) of tunnelling, which was calculated again with the walls' scattering added to the modes' widths. The values by axis within one grain include tunnelling.", "Tunnelling isn't calculated again for the mean values without four-phonon scattering and with one isotope of each element, but is held at 0.56 W/(m K).", "By the fitted force constants, the lowest optical mode at Γ is 69 cm⁻¹, with 58% of its kinetic energy on Sm, 27% on O and 14% on P; and the lowest mode of the waves that double the cell, at q = (1, 0, 1/2), is 51 cm⁻¹, moving the atoms mostly along b, with 43% of its kinetic energy on O (10% on O6), 30% on Sm and 26% on P (14% on P2 and 12% on P1). A mode can be low because its atoms are heavy, so these shares needn't show which atom is held most loosely.", "A separate calculation of its harmonic spectrum, by frozen waves, found no imaginary mode at its own wavevectors."]}, "run_times": {"this_property": ["Drawing of randomly displaced supercells: 7 s on 4 vCPUs (AMD EPYC).", "Our DFT code, r²SCAN single point, 74 runs: from 9 s (144 atoms, 1 k-point) to 42 s (144 atoms, 2×2×2 k-mesh) on 16 vCPUs (AMD EPYC), summing to 23 min.", "Our DFT code, r²SCAN DFPT permittivity and Born charges with their ground state (36 atoms, 24 k-points): 3.6 min on 16 vCPUs (AMD EPYC).", "phono3py and FourPhonon, phonon Boltzmann transport with three-phonon scattering and randomly sampled four-phonon processes, after a fit of force constants to given forces (36 atoms, 150 three-phonon q-points): 14 min on 16 vCPUs (AMD EPYC).", "Together these used 11 vCPU-hours."]}}